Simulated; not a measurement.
{"formula": "Li2CoCr2O6", "space_group": "C2/m", "property": "magnetic ground state among collinear orders", "method": {"name": "r²SCAN+U (U = 2.3 eV on Co and 1 eV on Cr)", "program": "dft", "known_error": "On oxides and halides with a U in our tests, it told rightly whether a magnet has a net moment or is an antiferromagnet in 158 of 184, missed measured ordered moments by 0.3 μB on average, and gave an order to 10 of 11 that really have none. Its competing phases and elements may have used any of our builds. Put on one zero, their energies agreed within 0.13 meV per atom in nine of ten, but about one magnetic run in fifty ended in another state."}, "notes": ["The moments are spins alone, and a site's is that within a sphere whose radius is about 0.4 of its atom's shortest bond.", "A label such as O3 counts that element's sites, in the structure's order.", "The polarisation is averaged over about 0.1 eV."], "caution": "Some of these results are doubtful; see the notes after them.", "structure": {"cell": {"a": 12.614, "b": 2.873, "c": 5.808, "beta": 104.84}, "sites": [["Li", "4i", 0.3474, 0, 0.1855], ["Co", "2a", 0, 0, 0], ["Cr", "4i", 0.3392, 0, 0.6662], ["O", "4i", 0.1579, 0, 0.1001], ["O", "4i", 0.1765, 0, 0.5689], ["O", "4i", 0.4934, 0, 0.7817]], "relaxed_in": "r²SCAN+U (U = 2.3 eV on Co and 1 eV on Cr)", "starting_structure": "a calculated one from the Materials Project"}, "values": {"magnetic_order": "ferromagnetic", "kind_of_order_is_decided_in_this_method": false, "net_moment_μB_per_formula_unit": 5.0, "magnetisation_T": 0.57, "site_moments_μB": {"Co": 0.04, "Cr": 2.11, "O3": -0.08}, "spin_polarisation_at_fermi_level_percent": 100, "whole_band_gap_of_the_insulating_spin_eV": 3.37, "list_of_orders": [{"order": "spins opposed in half of the Co–Cr pairs at 2.87 Å, none of the Cr–Cr pairs at 4.96 Å and all at 5.12 Å (1.1 μB on Co)", "energy_meV_per_magnetic_atom": -19.9}, {"order": "spins opposed in half of the Co–Cr pairs at 2.87 Å, all of the Cr–Cr pairs at 4.96 Å and none at 5.12 Å (1.1 μB on Co)", "energy_meV_per_magnetic_atom": -16.7}, {"order": "spins opposed in half of the Co–Cr pairs at 2.87 Å, all of the Cr–Cr pairs at 4.96 Å and all at 5.12 Å (1.1 μB on Co)", "energy_meV_per_magnetic_atom": -16.7}, {"order": "parallel spins (1.3 μB on Co)", "energy_meV_per_magnetic_atom": 0}, {"order": "spins opposed in all of the Co–Cr pairs at 2.87 Å, none of the Cr–Cr pairs at 4.96 Å and all at 5.12 Å (0.8 μB on Co)", "energy_meV_per_magnetic_atom": 28}]}, "ground_state": {"method": "r²SCAN+U", "program": "dft", "energy_above_hull_meV_per_atom": 75}, "notes_on_the_results": {"notes": ["By their coarse meshes of k-points, the list's energies can be several meV off.", "The magnetic order is undecided, since the lowest states are too close to rank with confidence. One of them has opposed spins and no net moment, and the values are for another.", "This is the lowest state found from 20 collinear starts. The list's distances and energies, per Cr, are from rougher runs with fewer k-points, on the structure relaxed from parallel spins. With the two compared states relaxed and with the full k-points, the best other state (spins opposed in none of the Cr–Cr pairs at 4.96 Å and all at 5.12 Å) lies 1.0 meV per Cr higher. The list leaves out further states, from −5.7 up.", "The electrons with a U may settle in several states, and this is the lowest that a search found in this cell. A run that starts from free atoms' orbitals, with high parallel spins, ends instead in an insulator. That lies 13 meV per atom above the lowest state that a search of the orbitals finds, with both on a starting guess that a learned potential had relaxed and DFT hadn't.", "The ground state's Fermi level lies about 0.5 eV below a gap of about 2.1 eV, with 1 hole between them for every 11 atoms. It is a half-metal, with its gap in the minority spin.", "The crystal comes out as a metal with its U, which suits insulators: a U favours moments, and an order of charges or orbitals that would open a gap can be missed."]}}